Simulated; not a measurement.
{"formula": "Sr3InN", "space_group": "C2/m", "property": "electric field gradients and quadrupole couplings", "method": {"name": "r²SCAN+rVV10", "program": "dft", "known_error": "In our tests on 74 crystals, 83 quadrupole couplings of various elements lay typically 10% from the measured ones, and within 25% four times in five, though small ones can be far off."}, "notes": ["The gradients are for atoms at rest. Vzz is the tensor's principal value of largest size. A coupling is the size of eQVzz/h, for the isotope's tabulated quadrupole moment Q (Stone, IAEA, INDC(NDS)-0833, 2021). A site's number counts its element's sites in the structure's order.", "Spin–orbit coupling is left out, which can move the gradients at and beside In. In our tests it moved some heavy elements' by next to nothing, and Bi's in Bi₂Se₃ by over half."], "caution": "Some of these results are doubtful; see the notes after them.", "structure": {"cell": {"a": 14.612, "b": 7.006, "c": 7.129, "beta": 115.15}, "sites": [["Sr", "4i", 0.1681, 0, 0.0343], ["Sr", "8j", 0.132, 0.2617, 0.4698], ["In", "4i", 0.4218, 0, 0.0705], ["N", "4i", 0.2243, 0, 0.3966]], "relaxed_in": "r²SCAN+rVV10", "starting_structure": "a calculated one from the Alexandria database"}, "values": {"sites": {"Sr1": {"Vzz_1e21_V_per_m2": -10.1, "asymmetry": 0.13, "isotope": "87Sr", "quadrupole_coupling_size_MHz": 74.8, "highest_NQR_line_MHz": 12.4}, "Sr2": {"Vzz_1e21_V_per_m2": 8.6, "asymmetry": 0.11, "isotope": "87Sr", "quadrupole_coupling_size_MHz": 63.4, "highest_NQR_line_MHz": 10.6}, "In": {"Vzz_1e21_V_per_m2": -11.0, "asymmetry": 0.34, "Vzz_axis": "towards a neighbouring In", "isotope": "115In", "quadrupole_coupling_size_MHz": 206, "highest_NQR_line_MHz": 34.0}, "N": {"Vzz_1e21_V_per_m2": 1.19, "asymmetry": 0.17, "isotope": "14N", "quadrupole_coupling_size_MHz": 0.587, "highest_NQR_line_MHz": 0.466}}}, "ground_state": {"method": "r²SCAN+rVV10", "program": "dft", "energy_above_hull_meV_per_atom": 115, "magnetic_order": "none"}, "notes_on_the_results": {"notes": ["By Löwdin's projections, In's p orbital along the axis of Vzz holds 0.83 electrons, and the two across it 0.78 each on average. These counts move charge from anions to cations, so they compare only between sites with like neighbours, and to about 0.03 electron. In our tests an imbalance of under 0.2 electron followed the gradient poorly.", "At Sr1, Sr2 and N, a coarser mesh of k-points may change the gradient by up to a quarter, or by 0.04 × 10²¹ V/m² where it is small.", "The remaining notes are on the crystal's structure and ground state.", "No moments are counted, by the atomic spheres and the net moment, but the run that gives the ground state's energy is spin-polarised, which the real crystal may not be. Its spin density's absolute value adds up to 0.09 μB per atom. Other results here may be for a state without spin."]}, "run_times": {"this_property": ["r²SCAN+rVV10 single point with electric field gradients, 2 runs (10 atoms): 19 s (567 k-points) and 70 s (1,440 k-points) on 16 vCPUs (Intel Xeon).", "r²SCAN+rVV10 single point (10 atoms, 288 k-points, spin-polarised): 2.1 min on 16 vCPUs (Intel Xeon).", "Together these used 57 vCPU-minutes."]}}